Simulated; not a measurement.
{"material": "amorphous SiO₂/largely crystalline HfO₂ with an oxide layer of 75% In and 25% Sr", "family": "dipole layers between amorphous silica and largely crystalline hafnia", "design": {"dopant": "In", "codopant": "Sr", "share": 25}, "added_cations_1e14_per_cm2": {"In": 5.44, "Sr": 1.81}, "method": "Learned potentials made this structure. NEP89 quenched the two films, and PET-MAD relaxed them, and then, with every mass set to 25 u, melted the middle of the stack at 5000 K, held it at 3200 K for 4.5 ps, cooled it to 1400 K in 9 ps and then to 100 K, and relaxed it. r²SCAN at 500 eV (PAW, Γ point, dipole correction) then relaxed it for up to 12 steps, towards 0.12 eV/Å. Atoms tagged 0 stayed where the potentials put them, and those tagged 2 moved as one body. The undoped stacks' and crystalline oxides' values were calculated beforehand in the DFT code, with the same PAW files. A threshold shift is the vacuum step of a blank, which is the same stack with a layer of HfO₂, less this stack's.", "check_against_measurements": "This method missed its check: for six elements, differences between mean shifts were 0.32 V off, where 0.25 was allowed and predicting no change gives 0.44. That supports a large change's direction, and not its size. The other quantities are unchecked. No measured shift was compared for In. Measured with Sr alone, in other stacks: the most negative of five caps of unknown dose (Kirsch et al., Applied Physics Letters, 2008), whose shifts were 0.25 to 0.6 V in size (Sivasubramani et al., VLSI Symposium 2007).", "limits": "There is no silicon channel, gate metal or fixed charge, and the layer was put at the interface by hand. The potentials have no explicit long-range electrostatics. PET-MAD's energies favour large dipoles more than r²SCAN's do, so it probably exaggerates differences between layers. The slab's free faces can set its gap. The melt's height is fixed by an assumed volume for each oxide, which the added thickness mostly repeats.", "note": "This is one small glass. Its step scatters from glass to glass by 0.6 to 1.2 V, depending on the layer, so only the mean of many is a prediction. A state's shares are as the DFT code divides it among the atoms, and another division would give other shares.", "zero_of_the_shifts": "The blank only adds HfO₂ to HfO₂, which should shift nothing, yet its vacuum step lies 0.26 ± 0.05 V from that of the stack with no layer, for an unknown cause. So the zero of these shifts is unsure by about that much, and those from the blank were mostly more negative than the measured ones.", "threshold_shift_of_all_cells_V": {"mean": -0.549, "standard_error": 0.076, "cells": 127, "mean_from_the_stack_with_no_layer": -0.278}, "r2SCAN": {"vacuum_step_hafnia_less_silica_eV": -0.648, "slab_gap_eV": 3.066, "highest_filled_state_shares": {"O": 0.96, "Si": 0.0, "Hf": 0.04, "In": 0.0, "Sr": 0.0}, "lowest_empty_state_shares": {"O": 0.58, "Si": 0.02, "Hf": 0.07, "In": 0.31, "Sr": 0.01}, "threshold_shift_V": -0.974, "largest_force_left_eV_per_angstrom": 0.113, "dopants": {"In": {"effective_coordination_number": 4.4, "oxygen_bond_angstrom": 2.091, "share_of_its_oxygens_on_Si": 0.17, "share_of_its_oxygens_on_Hf": 0.83}, "Sr": {"effective_coordination_number": 5.93, "oxygen_bond_angstrom": 2.58, "share_of_its_oxygens_on_Si": 0.36, "share_of_its_oxygens_on_Hf": 0.64}}, "Si_O_Si_bridges": 44, "oxygens_on_one_Si": 8, "O_O_bonds": 0}, "structure_from_the_learned_potentials": {"cell_angstrom": [10.5, 10.5, 29.0], "elements": "O Si O Si O O O Si Si Si Si O O O O O O O Si O O O O O O O O Si Si O O O Si Si Si Si O O O O O Si O Si Si O O Si O O O Si Si Si O O Si O O O O O O O O O O Si Si O O Si O O O O Hf O Hf O Hf O O O O O O O Hf O O O O Hf O Hf Hf Hf Hf Hf O O O O O O O O Hf Hf O O O O O O O O Hf Hf O O Hf O Hf O O Hf O Hf O Hf O O Hf O Hf O Hf Hf O Hf O O O O In In In O In O O O In Sr O O O Sr O In O", "tags": "1110001101110111100011001101110100101100111100011110000000010000010000011221121111111212211212212211222212111121112221121222222221121121221211221111111111111111111", "positions_angstrom": [[8.382, 5.041, 12.185], [2.724, 1.224, 14.755], [6.151, 2.44, 9.627], [8.991, 2.382, 6.378], [5.299, 9.043, 7.278], [9.316, 6.219, 5.293], [2.232, 0.726, 13.273], [8.88, 1.024, 11.732], [4.609, 7.704, 7.861], [2.108, 5.148, 11.371], [5.15, 2.431, 10.915], [1.977, 0.288, 10.583], [9.418, 9.768, 7.64], [10.475, 1.331, 11.949], [7.034, 5.372, 9.671], [2.722, 6.68, 11.2], [4.412, 5.197, 9.429], [3.86, 3.095, 8.166], [1.38, 1.75, 6.738], [6.755, 5.609, 5.285], [2.952, 4.324, 12.421], [4.471, 7.873, 9.498], [10.026, 8.776, 5.292], [5.055, 3.831, 6.026], [5.511, 3.944, 11.43], [8.477, 1.416, 10.2], [8.08, 2.36, 7.732], [4.162, 7.458, 11.054], [9.629, 5.782, 11.509], [9.492, 7.348, 11.964], [10.437, 7.407, 7.49], [6.524, 10.218, 14.363], [5.292, 5.45, 5.959], [2.692, 6.386, 6.31], [2.811, 1.106, 9.461], [8.342, 5.941, 8.918], [5.431, 6.468, 11.472], [9.594, 5.631, 9.884], [0.071, 2.704, 6.651], [8.96, 0.892, 5.674], [2.032, 4.431, 9.89], [1.277, 0.373, 12.025], [0.597, 5.298, 11.959], [9.907, 8.806, 11.469], [9.948, 10.167, 6.142], [8.339, 5.241, 7.478], [8.464, 3.611, 5.46], [7.397, 1.626, 9.01], [8.736, 9.878, 11.781], [0.741, 9.318, 12.302], [2.391, 2.784, 15.11], [4.161, 2.634, 6.644], [5.199, 0.071, 7.793], [8.218, 5.172, 5.858], [0.951, 0.298, 6.139], [2.693, 2.35, 5.972], [10.4, 7.28, 5.859], [2.547, 5.174, 7.403], [3.906, 0.121, 8.771], [10.3, 8.749, 9.894], [8.208, 7.57, 8.759], [5.4, 6.366, 7.326], [3.919, 6.022, 5.275], [6.625, 0.3, 8.5], [1.715, 1.569, 8.301], [3.623, 2.172, 10.414], [4.995, 1.237, 6.666], [9.597, 8.398, 8.49], [3.162, 4.442, 8.73], [3.12, 7.67, 7.204], [1.366, 6.71, 5.458], [5.662, 5.208, 10.451], [7.766, 7.277, 19.38], [1.838, 9.7, 23.72], [1.839, 6.202, 23.725], [10.222, 7.045, 15.095], [4.152, 4.488, 19.553], [1.836, 2.7, 23.721], [3.696, 6.926, 16.967], [0.056, 6.281, 20.017], [4.063, 1.008, 19.593], [8.051, 6.444, 16.865], [3.069, 2.775, 19.429], [5.37, 4.371, 17.77], [2.129, 8.082, 16.893], [4.243, 4.452, 21.711], [8.294, 9.705, 19.761], [9.492, 4.458, 21.71], [2.989, 7.951, 23.296], [9.948, 8.465, 17.611], [0.348, 9.686, 19.923], [9.496, 7.95, 21.711], [5.127, 1.059, 17.834], [2.985, 0.95, 23.293], [6.764, 0.953, 21.908], [8.744, 8.137, 15.82], [0.403, 9.7, 22.191], [5.654, 6.202, 22.195], [7.279, 5.158, 13.806], [9.643, 8.021, 19.584], [9.489, 0.957, 21.708], [1.518, 4.452, 21.906], [9.529, 9.704, 23.659], [9.527, 2.705, 23.661], [5.752, 3.818, 14.138], [9.531, 6.202, 23.667], [0.067, 2.588, 20.024], [5.425, 1.469, 12.151], [1.235, 9.749, 17.51], [6.745, 5.857, 18.334], [6.768, 4.453, 21.905], [6.962, 1.938, 16.017], [7.836, 4.193, 18.694], [5.468, 7.503, 17.848], [4.239, 0.952, 21.711], [7.09, 6.202, 23.724], [4.28, 9.703, 23.669], [3.418, 5.964, 15.261], [6.332, 1.696, 13.919], [8.235, 0.952, 23.293], [8.043, 1.749, 12.891], [4.28, 6.2, 23.664], [8.239, 7.951, 23.295], [1.523, 7.951, 21.905], [2.985, 4.45, 23.295], [7.087, 2.704, 23.722], [6.77, 7.95, 21.907], [5.65, 2.703, 22.195], [7.089, 9.701, 23.721], [6.662, 8.933, 18.907], [7.2, 9.505, 17.024], [5.651, 9.701, 22.196], [8.514, 4.323, 14.93], [5.365, 9.872, 20.028], [0.4, 2.702, 22.192], [10.409, 0.837, 17.669], [8.237, 4.452, 23.294], [1.514, 0.951, 21.904], [9.578, 0.843, 19.606], [0.402, 6.203, 22.195], [5.576, 2.653, 19.934], [6.499, 2.645, 18.066], [4.245, 7.958, 21.714], [4.277, 2.702, 23.663], [0.131, 4.343, 17.606], [8.059, 1.502, 18.49], [5.302, 10.285, 16.175], [9.753, 5.328, 16.163], [9.751, 4.432, 19.5], [4.212, 8.551, 12.25], [3.686, 4.206, 14.279], [4.354, 1.172, 14.822], [9.471, 9.877, 15.271], [7.17, 7.146, 14.297], [5.646, 8.455, 13.723], [1.662, 2.628, 17.549], [4.382, 8.56, 15.433], [3.099, 5.672, 18.396], [2.025, 0.232, 15.848], [1.923, 8.117, 14.314], [5.595, 5.855, 20.05], [8.578, 0.719, 16.491], [2.596, 0.083, 18.639]]}, "structure_after_r2SCAN": {"cell_angstrom": [10.5, 10.5, 29.0], "elements": "O Si O Si O O O Si Si Si Si O O O O O O O Si O O O O O O O O Si Si O O O Si Si Si Si O O O O O Si O Si Si O O Si O O O Si Si Si O O Si O O O O O O O O O O Si Si O O Si O O O O Hf O Hf O Hf O O O O O O O Hf O O O O Hf O Hf Hf Hf Hf Hf O O O O O O O O Hf Hf O O O O O O O O Hf Hf O O Hf O Hf O O Hf O Hf O Hf O O Hf O Hf O Hf Hf O Hf O O O O In In In O In O O O In Sr O O O Sr O In O", "tags": "1110001101110111100011001101110100101100111100011110000000010000010000011221121111111212211212212211222212111121112221121222222221121121221211221111111111111111111", "positions_angstrom": [[8.389, 4.882, 12.079], [2.793, 0.914, 14.659], [6.15, 2.469, 9.578], [8.991, 2.382, 6.378], [5.299, 9.043, 7.278], [9.316, 6.219, 5.293], [2.299, 0.575, 13.148], [8.906, 0.921, 11.668], [4.609, 7.704, 7.861], [2.091, 5.05, 11.355], [5.155, 2.398, 10.871], [1.982, 0.194, 10.516], [9.418, 9.768, 7.64], [10.5, 1.2, 11.892], [7.023, 5.39, 9.664], [2.694, 6.593, 11.2], [4.405, 5.185, 9.446], [3.86, 3.095, 8.166], [1.38, 1.75, 6.738], [6.755, 5.609, 5.285], [2.943, 4.203, 12.37], [4.439, 7.85, 9.487], [10.026, 8.776, 5.292], [5.055, 3.831, 6.026], [5.526, 3.909, 11.43], [8.484, 1.388, 10.167], [8.08, 2.36, 7.732], [4.106, 7.408, 11.024], [9.624, 5.686, 11.471], [9.448, 7.25, 11.917], [10.437, 7.407, 7.49], [6.559, 9.901, 14.141], [5.292, 5.45, 5.959], [2.692, 6.386, 6.31], [2.803, 1.088, 9.455], [8.342, 5.941, 8.918], [5.406, 6.451, 11.458], [9.61, 5.592, 9.841], [0.071, 2.704, 6.651], [8.96, 0.892, 5.674], [2.01, 4.385, 9.856], [1.291, 0.231, 11.96], [0.587, 5.215, 11.942], [9.902, 8.703, 11.44], [9.948, 10.167, 6.142], [8.339, 5.241, 7.478], [8.464, 3.611, 5.46], [7.397, 1.625, 9.0], [8.73, 9.783, 11.682], [0.75, 9.187, 12.249], [2.458, 2.464, 15.045], [4.161, 2.634, 6.644], [5.199, 0.071, 7.793], [8.218, 5.172, 5.858], [0.951, 0.298, 6.139], [2.693, 2.35, 5.972], [10.4, 7.28, 5.859], [2.547, 5.174, 7.403], [3.906, 0.121, 8.771], [10.34, 8.679, 9.876], [8.208, 7.57, 8.759], [5.4, 6.366, 7.326], [3.919, 6.022, 5.275], [6.625, 0.3, 8.5], [1.715, 1.569, 8.301], [3.61, 2.159, 10.401], [4.995, 1.237, 6.666], [9.597, 8.398, 8.49], [3.162, 4.442, 8.73], [3.12, 7.67, 7.204], [1.366, 6.71, 5.458], [5.666, 5.181, 10.453], [7.904, 6.84, 19.108], [1.976, 9.27, 23.469], [1.977, 5.772, 23.474], [10.35, 6.667, 14.839], [4.286, 4.072, 19.318], [1.974, 2.27, 23.47], [3.784, 6.565, 16.796], [0.192, 5.852, 19.775], [4.206, 0.609, 19.371], [8.154, 6.006, 16.586], [3.202, 2.369, 19.226], [5.482, 3.957, 17.521], [2.217, 7.71, 16.706], [4.381, 4.023, 21.46], [8.423, 9.257, 19.554], [9.63, 4.028, 21.459], [3.126, 7.521, 23.045], [10.034, 8.038, 17.362], [0.488, 9.255, 19.611], [9.634, 7.52, 21.46], [5.238, 0.677, 17.606], [3.123, 0.521, 23.042], [6.901, 0.523, 21.656], [8.865, 7.733, 15.585], [0.54, 9.27, 21.94], [5.791, 5.772, 21.944], [7.349, 4.808, 13.744], [9.759, 7.572, 19.341], [9.627, 0.527, 21.457], [1.656, 4.023, 21.655], [9.667, 9.274, 23.408], [9.665, 2.275, 23.41], [5.808, 3.491, 14.092], [9.668, 5.772, 23.416], [0.186, 2.152, 19.761], [5.464, 1.362, 12.023], [1.33, 9.343, 17.385], [6.856, 5.442, 18.07], [6.905, 4.024, 21.654], [7.089, 1.584, 15.83], [7.954, 3.781, 18.449], [5.59, 7.101, 17.625], [4.377, 0.522, 21.46], [7.228, 5.772, 23.473], [4.418, 9.273, 23.418], [3.491, 5.648, 15.087], [6.358, 1.394, 13.818], [8.372, 0.523, 23.042], [8.077, 1.617, 12.838], [4.418, 5.77, 23.413], [8.377, 7.521, 23.044], [1.66, 7.522, 21.654], [3.123, 4.02, 23.044], [7.224, 2.274, 23.471], [6.908, 7.521, 21.656], [5.787, 2.273, 21.944], [7.226, 9.271, 23.47], [6.794, 8.516, 18.669], [7.305, 9.122, 16.799], [5.788, 9.271, 21.945], [8.661, 3.922, 14.722], [5.505, 9.458, 19.781], [0.538, 2.273, 21.941], [10.483, 0.41, 17.425], [8.375, 4.023, 23.043], [1.652, 0.522, 21.653], [9.664, 0.408, 19.374], [0.54, 5.773, 21.944], [5.707, 2.242, 19.702], [6.628, 2.249, 17.832], [4.383, 7.528, 21.463], [4.414, 2.272, 23.412], [0.255, 3.968, 17.389], [8.154, 1.074, 18.287], [5.379, 9.886, 15.989], [9.923, 4.95, 15.922], [9.858, 4.011, 19.267], [4.144, 8.477, 12.23], [3.744, 3.859, 14.184], [4.418, 0.851, 14.706], [9.519, 9.477, 14.977], [7.245, 6.81, 14.154], [5.731, 8.11, 13.531], [1.719, 2.207, 17.424], [4.483, 8.175, 15.253], [3.219, 5.282, 18.203], [2.106, -0.14, 15.685], [2.057, 7.796, 14.128], [5.742, 5.431, 19.803], [8.679, 0.312, 16.245], [2.731, -0.305, 18.441]]}, "run_times": ["melt and quench of 2 cells with the learned potential PET-MAD, 64 runs (163 atoms): 2,027 to 4,912 s each on 4 vCPUs (AMD EPYC, Intel Xeon).", "r²SCAN relaxation, 127 runs (163 atoms): 136 to 1,043 s each on 16 vCPUs (AMD EPYC, Intel Xeon).", "HSE06 single point, 4 runs (163 atoms): 420 to 833 s each on 16 vCPUs (AMD EPYC, Intel Xeon)."]}